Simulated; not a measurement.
{"formula": "ZrMo2O8", "space_group": "Pmn2_1", "property": "Seebeck coefficient against doping and temperature", "of": {"carriers": "holes"}, "method": {"name": "Boltzmann equation at a constant relaxation time, on r²SCAN's bands with spin–orbit coupling", "program": "The DFT code and BoltzTraP2 26.3.1", "known_error": "In our only tests with gaps over 1 eV in r²SCAN, on three oxides and TiCoSb, whose gaps reach 2.2 eV, it fell short of all 14 measured coefficients, typically by a third. Our checks add no k-points between the lines that a note describes, so a value can occasionally be off by several times what they show, above all where many bands cross near an edge, as in a supercell."}, "notes": ["Each mass is that of one parabolic band with as many holes and the same conductivity or Seebeck coefficient.", "The values without an axis are for grains of all orientations side by side.", "While one sign of carrier conducts, the coefficient depends on how the relaxation time changes with energy, and not on its length. The second set of values has scattering in proportion to the density of states, which in doped crystals missed measurements by more, nearly always falling short, and sometimes had the wrong sign.", "Doping only moves the Fermi level in the static crystal's bands, which is crude at 10²¹ per cm³. Phonon drag and polarons are left out, and whether the crystal can be so doped or so heated isn't calculated.", "The remaining notes are on the crystal's structure and ground state.", "A real form can lie above another if it is made at high pressure or temperature. DFT can also misrank two forms, as r²SCAN puts rutile above anatase, and hcp Co above bcc.", "In a wide-gap oxide of Ti, V, Nb, Ta, Mo or W, the gap in r²SCAN is typically 0 to 15% below the measured edge of absorption, by our tests."], "caution": "Some of these results are doubtful; see the notes after them.", "values": {"net_doping_per_cm3": [1e+18, 1e+19, 1e+20, 1e+21], "seebeck_coefficient_microvolt_per_K": {"300 K": [708, 510, 314, 134], "600 K": [782, 584, 386, 190], "900 K": [821, 623, 424, 227]}, "seebeck_coefficient_with_scattering_by_density_of_states_microvolt_per_K": {"300 K": [645, 447, 251, 73], "600 K": [732, 534, 336, 144], "900 K": [782, 583, 385, 190]}, "seebeck_coefficient_by_axis_microvolt_per_K": {"a": {"300 K": [711, 513, 317, 138], "600 K": [796, 598, 400, 207], "900 K": [843, 644, 446, 251]}, "b": {"300 K": [696, 498, 302, 120], "600 K": [774, 576, 378, 184], "900 K": [821, 622, 424, 229]}, "c": {"300 K": [712, 514, 318, 138], "600 K": [781, 582, 384, 187], "900 K": [813, 614, 416, 217]}}, "conductivity_over_relaxation_time_1e18_per_ohm_m_s": {"300 K": [0.0074, 0.073, 0.72, 6.2], "600 K": [0.0046, 0.046, 0.45, 4.0], "900 K": [0.0032, 0.032, 0.31, 2.9]}, "conductivity_over_relaxation_time_by_axis_1e18_per_ohm_m_s": {"a": {"300 K": [0.0041, 0.041, 0.4, 3.5], "600 K": [0.0027, 0.027, 0.27, 2.4], "900 K": [0.002, 0.02, 0.2, 1.9]}, "b": {"300 K": [0.0056, 0.056, 0.55, 4.4], "600 K": [0.0032, 0.032, 0.32, 2.7], "900 K": [0.0022, 0.022, 0.21, 2.0]}, "c": {"300 K": [0.012, 0.12, 1.2, 11], "600 K": [0.0078, 0.078, 0.77, 6.9], "900 K": [0.0053, 0.053, 0.52, 4.8]}}, "fermi_level_below_the_valence_band_top_eV": {"300 K": [-0.15, -0.09, -0.03, 0.05], "600 K": [-0.37, -0.25, -0.13, 0.0], "900 K": [-0.61, -0.43, -0.25, -0.06]}, "conductivity_mass_in_electron_masses": {"300 K": [3.8, 3.8, 3.9, 4.6], "600 K": [6.1, 6.2, 6.2, 7.0], "900 K": [8.9, 8.9, 9.0, 9.8]}, "seebeck_mass_in_electron_masses": {"300 K": [5.3, 5.3, 5.3, 5.2], "600 K": [4.7, 4.7, 4.7, 4.4], "900 K": [4.2, 4.2, 4.2, 4.0]}, "highest_power_factor_over_relaxation_time_1e10_W_per_m_K2_s": {"300 K": 12, "600 K": 15, "900 K": 15}, "doping_at_that_power_factor_per_cm3": {"300 K": 6e+20, "600 K": 1e+21, "900 K": 1e+21}, "seebeck_coefficient_at_that_power_factor_microvolt_per_K": {"300 K": 167, "600 K": 190, "900 K": 227}, "gap_of_these_bands_eV": 3.62}, "structure": {"cell": {"a": 5.908, "b": 7.342, "c": 9.194}, "sites": [["Zr", "2a", 0, 0.2389, 0], ["Mo", "2a", 0, 0.078, 0.4012], ["Mo", "2a", 0, 0.5459, 0.676], ["O", "2a", 0, 0.1268, 0.2119], ["O", "2a", 0, 0.2756, 0.4991], ["O", "2a", 0, 0.3494, 0.7951], ["O", "2a", 0, 0.7238, 0.7929], ["O", "4b", 0.2433, 0.9453, 0.447], ["O", "4b", 0.2455, 0.4196, 0.0725]], "relaxed_in": "r²SCAN", "starting_structure": "a calculated one from the Materials Project"}, "ground_state": {"method": "r²SCAN", "program": "dft", "energy_above_hull_meV_per_atom": 8, "magnetic_order": "none"}, "notes_on_the_results": {"notes": ["The bands have a gap of 3.62 eV, against a gap of 3.62 eV without spin–orbit coupling.", "Within 0.3 eV of their top, the valence bands have maxima at the zone-boundary point k = (0.5, 0, 0.5) (one valley, shared by 2 bands), at the zone-boundary point k = (0, 0.5, 0.5) (one valley, 0.10 eV lower), at the zone-boundary point k = (0, 0.5, 0.5) (one valley, shared by 2 bands, 0.19 eV lower) and at the zone-boundary point k = (0.5, 0, 0) (one valley, 0.26 eV lower). Here k is in the reciprocal axes of the conventional cell. Valleys with a barrier of under 15 meV between them count as one. Where two bands cross, the interpolation can make the crossing look like a valley.", "The sums count the calculated bands' states within 1.2 eV of the band edges, with BoltzTraP2's limit on the Fermi function's argument (fd._FD_XMAX) set to 60. For the second set, our script finds the mean squared velocity at each energy in bins of 0.005 meV, on up to eight randomly shifted k-meshes.", "BoltzTraP2 interpolated the bands from 319 k-points that symmetry leaves distinct, and misses further points near the edges by about 1 meV. The crystal's lattice planes lie up to 9.2 Å apart, so each k-point near a band edge was put on a line of 12 across the zone, at right angles to those planes. As a check, the sums were repeated with lines of half as many, and with a Fourier series that is smoother from one line to the next, each time with other random shifts. That changes the given tables of Seebeck coefficients and conductivities by 1% or less, with a coefficient's size taken as at least 86 μV/K and at most 500.", "The highest power factor is sought among the dopings of 10¹⁷ to 10²¹ per cm³ that give the coefficient the carriers' own sign, and leave the Fermi level within 0.5 eV of the gap. At 600 and 900 K it is still rising at one of those limits.", "The remaining notes are on the crystal's structure and ground state.", "The crystal lies 8 meV per atom above another structure of this formula, a measured one (COD 1540280) in space group C2/c."]}, "run_times": {"this_property": ["r²SCAN+SOC single point with band energies, 5 runs (22 atoms, 24 k-points): from 47 s (bands at 14 k-points) to 6.7 min (bands at 112 k-points) on 16 vCPUs, summing to 15 min.", "BoltzTraP2, band interpolation and Boltzmann transport, 3 runs (22 atoms, 52 bands): from 35 s to 38 s (both of those: 319 irreducible k-points) on 4 vCPUs (Intel Xeon), summing to 1.8 min.", "BoltzTraP2, band interpolation and search for valleys (22 atoms, 52 bands, 100 irreducible k-points): 5 s on 4 vCPUs (AMD EPYC).", "Together these used 4.1 vCPU-hours."]}}